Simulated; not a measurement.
{"formula": "BaZr4S8", "space_group": "R-3m", "property": "Bader charges", "method": {"name": "r²SCAN+rVV10, with Bader's analysis of the density", "program": "our DFT code", "known_error": "In our tests on over 100 crystals, our DFT code's and VASP's mean charges of an element differed by 0.01 e in the median, and by about 0.3 e at most, in perchlorates, where our DFT code's match a calculation with all the electrons."}, "notes": ["Sites are numbered by element in the order of the structure's list, and are given only where an element's atoms differ by 0.05 e or more.", "A Bader charge is not an oxidation state: in a salt it's usually smaller, and in an alloy it also counts how the atoms share the space.", "Our own script averages the atoms' charges, and gives any maximum of the density on a bond between two like atoms of a non-metal or metalloid to those atoms.", "Electrons between the atoms, as in an electride, count as an atom's unless the density has a maximum there."], "structure": {"cell": {"a": 7.285, "c": 22.595}, "sites": [["Ba", "3a", 0, 0, 0], ["Zr", "3b", 0, 0, 0.5], ["Zr", "9d", 0.5, 0, 0.5], ["S", "6c", 0, 0, 0.232], ["S", "18h", 0.1652, 0.8348, 0.5667]], "relaxed_in": "r²SCAN+rVV10", "starting_structure": "a calculated one from the Alexandria database"}, "values": {"mean_charges_e": {"Ba": 1.55, "Zr": 2.07, "S": -1.23}, "charges_of_unlike_sites_e": {"S1": -1.17, "S2": -1.25}, "mean_basin_volumes_Å3": {"Ba": 29.2, "Zr": 12.7, "S": 30.4}}, "ground_state": {"method": "r²SCAN+rVV10", "program": "our DFT code", "energy_above_hull_meV_per_atom": 22, "magnetic_order": "none"}, "notes_on_the_results": {"notes": ["The basins leave out 7% of the cell, where the density is under 0.001 electrons per bohr³."]}, "run_times": {"this_property": ["Our DFT code, r²SCAN+rVV10 single point with Bader charges (13 atoms, 320 k-points): 15 s on 16 vCPUs (AMD EPYC)."]}}